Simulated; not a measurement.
{"formula": "Fr2RbCeCl6", "space_group": "Fm-3m", "property": "relaxed structure and formation energy", "method": {"name": "r²SCAN+U (U = 1 eV on Ce)", "program": "dft", "known_error": "On oxides and halides of Ce and uranium in our tests, it missed measured formation enthalpies by 0.04 eV per atom on average."}, "notes": ["A learned potential took the relaxation's first steps, and DFT finished it. No distortion of lower symmetry was looked for, except any that an order of spins or orbitals brings, so the crystal may be unstable against one.", "The values with spin–orbit coupling rest on a further run, with no atom moved and the spins started along c. All the others leave it out.", "The hull is built from a list of measured and predicted phases of these elements, in the same method. Most of those were relaxed by a learned potential and then loosely by DFT, which in a few left the potential's cell as it was.", "The energies of the metals with a U, and of O₂, F₂ and Cl₂, each have a shift that is fitted to measured formation enthalpies.", "The formation energy is relative to bcc Fr (a calculated form, as the solid has never been made), bcc Rb, Ce's fitted energy and Cl₂'s fitted energy.", "Our list of phases has no other structure of this formula, so none was compared.", "Nearly all the compounds of Fr from which the hull is built are copies of like elements' compounds, so a missing competing phase is likelier than usual.", "Francium has no stable isotope, so this crystal is radioactive.", "The electrons with a U may settle in several states, and this is the lowest that a search found in this cell. The moment on Ce is the spin alone, without the orbital moment, which opposes the spin and is usually larger.", "The formation energy isn't corrected for spin–orbit coupling.", "In our tests on UO₂, CeO₂ and CeF₃, the gap in r²SCAN+U was about 1 to 3 eV too narrow (against the measured gaps in Chen and Kaltsoyannis, J. Phys. Chem. C 126, 11426, 2022; Lukens et al., Chemical Science, 2023; and Itoh et al., Journal of Luminescence, 2009).", "r²SCAN+U can choose the wrong magnetic order, or give one to a crystal that really has none."], "caution": "Some of these results are doubtful; see the notes after them.", "values": {"formation_energy_eV_per_atom": -2.425, "energy_above_hull_meV_per_atom": 27, "band_gap_eV": 2.17, "gap_is_direct": true, "least_direct_gap_eV": 2.17, "density_g_per_cm3": 3.67, "volume_Å3_per_atom": 39.99, "magnetic_order": "ferromagnetic", "kind_of_order_is_decided_in_this_method": false, "net_moment_μB_per_formula_unit": 1.0, "band_gap_with_spin_orbit_eV": 2.1, "dimensions_of_bonding": 3, "is_polar": false, "nearest_neighbours_Å": {"Ce–Cl": 2.75, "Rb–Cl": 3.1, "Fr–Cl": 4.14}, "neighbours": {"Fr": "12 Cl at 4.14 Å [FrCl₁₂ cuboctahedron]", "Rb": "6 Cl at 3.10 Å [RbCl₆ octahedron]", "Ce": "6 Cl at 2.75 Å [CeCl₆ octahedron]", "Cl": "1 Ce at 2.75 Å, 1 Rb at 3.10 Å and 4 Fr at 4.14 Å"}, "lowest_mixture_of_other_formulas": [{"formula": "Fr3CeCl6", "space_group": "C2/c", "share_of_atoms": 0.667, "formation_energy_eV_per_atom": -2.445, "structure_is_by_analogy": true}, {"formula": "Rb2CeCl5", "space_group": "Pnma", "share_of_atoms": 0.267, "formation_energy_eV_per_atom": -2.529, "structure_is_from": "the Materials Project"}, {"formula": "RbCl", "space_group": "Fm-3m", "share_of_atoms": 0.067, "formation_energy_eV_per_atom": -2.213, "structure_is_from": "the Materials Project"}], "energy_above_that_mixture_meV_per_atom": 27}, "structure": {"cell": {"a": 11.696}, "sites": [["Fr", "8c", 0.25, 0.25, 0.25], ["Rb", "4a", 0, 0, 0], ["Ce", "4b", 0.5, 0.5, 0.5], ["Cl", "24e", 0.2653, 0, 0]], "relaxed_in": "r²SCAN+U (U = 1 eV on Ce)", "before_relaxation": {"source": "a guess, made by putting other elements into another crystal's structure, with its cell estimated from like compounds, by learned potentials and a fit to DFT's volumes", "space_group": "Fm-3m", "cell": {"a": 11.809}, "sites": [["Fr", "8c", 0.25, 0.25, 0.25], ["Rb", "4a", 0, 0, 0], ["Ce", "4b", 0.5, 0.5, 0.5], ["Cl", "24e", 0.2652, 0, 0]]}}, "notes_on_the_results": {"notes": ["The relaxed crystal is itself among the listed phases, one built by analogy with a form of Cs₂RbCeCl₆.", "The magnetic order is undecided, since the lowest states are too close to rank with confidence. The spins lie 8.3 Å or more apart and hardly couple, so they would be paramagnetic at all but the lowest temperatures.", "Occupations of the f shells' natural orbitals, out of 1 for each spin, with U = 1 eV on Ce: Ce, majority 1.00, 0.03 × 3, 0.01 × 3 and minority 0.02 × 3, 0.01 × 3, 0.00.", "The band gap is direct, at L. Both edges of the gap belong to the majority spin. The valence bands are as high at W, to within 0.01 eV."]}, "run_times": {"relaxation_and_ground_state": ["The learned potential PET-MAD, first guess at the structure, which DFT may not use (10 atoms): 9 s on 4 vCPUs (Intel Xeon).", "r²SCAN+U single point, 8 runs: from 13 s (10 atoms, 16 k-points, light settings) to 37 s (20 atoms, 16 k-points, spin-polarised, light settings) on 4 vCPUs (Intel Xeon), summing to 3.5 min.", "r²SCAN+U search for the lowest filling of the orbitals, 2 runs (10 atoms, 2×2×2 k-mesh, spin-polarised, light settings): 16 to 17 s each on 4 vCPUs (Intel Xeon).", "r²SCAN+U relaxation (10 atoms, 3×3×3 k-mesh, spin-polarised, 6 steps): 1.8 min on 4 vCPUs (Intel Xeon).", "r²SCAN+U relaxation, 3 runs (spin-polarised, 2 steps): from 32 s (10 atoms, 128 k-points) to 2.1 min (20 atoms, 64 k-points) on 16 vCPUs (Intel Xeon), summing to 3.4 min.", "r²SCAN+U single point with band energies, 2 runs (10 atoms, 128 k-points, spin-polarised): 15 s (bands at 21 k-points) and 19 s (bands at 22 k-points) on 16 vCPUs (Intel Xeon).", "r²SCAN+U single point with band energies (10 atoms, 16 k-points, bands at 13 k-points, spin-polarised): 45 s on 4 vCPUs (Intel Xeon).", "r²SCAN+U+SOC single point with band energies (10 atoms, 16 k-points, bands at 13 k-points): 75 s on 16 vCPUs (Intel Xeon).", "Together these used 1.8 vCPU-hours."]}}